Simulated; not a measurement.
{"formula": "PbUBr6", "space_group": "C2/c", "property": "band gap", "method": {"name": "HSE06, without phonons or spin–orbit coupling", "program": "dft", "known_error": "We have no test on such magnets, and in our tests on four magnetic dioxides of actinides HSE06 missed the measured gap by 0.3 eV on average."}, "notes": ["The least direct gap is taken within one spin.", "Spin–orbit coupling, which is left out, may narrow this gap.", "In our tests on 186 insulators with lead, it took 0.3 eV off the gap in the median, and up to 1.4.", "HSE06's band edges were sought on its k-mesh, at points where the ground state's bands lie at or near their edges, and where its own levels pointed to a narrower gap. So a place that symmetry doesn't fix is usually taken from those bands, and is only rough.", "HSE06 with spin–orbit coupling isn't set up here for magnets.", "Coordinates of k are in the reciprocal axes of the conventional cell.", "The remaining notes are on the crystal's structure and ground state.", "A partly filled 5f shell has several states in r²SCAN, and a calculation can end in one that is up to 0.1 eV per atom above the lowest, with another gap and another ranking of the magnetic orders.", "The ground state's moments on uranium are the spins alone, without the orbital moments that spin–orbit coupling brings. The real moments on uranium, and their order, may be quite different, or they may vanish.", "r²SCAN puts the filled 5f levels of uranium too high and the empty ones too low, so the real gap may be much wider than r²SCAN's, as it was by 1.5 to 2 eV in our tests of three dioxides.", "The ground state's two gaps alone don't show whether spin–orbit coupling has inverted the bands.", "r²SCAN+rVV10 can choose the wrong magnetic order, or give one to a crystal that really has none."], "caution": "The crystal's structure or ground state is in some doubt; see the notes after the results.", "structure": {"cell": {"a": 7.457, "b": 12.655, "c": 12.734, "beta": 101.06}, "sites": [["Pb", "4e", 0, 0.078, 0.25], ["U", "4e", 0, 0.416, 0.25], ["Br", "8f", 0.1116, 0.2622, 0.1216], ["Br", "8f", 0.1127, 0.4257, 0.6264], ["Br", "8f", 0.1473, 0.0853, 0.6208]], "relaxed_in": "r²SCAN+rVV10", "starting_structure": "a guess, made by putting other elements into another crystal's structure, and relaxing or resizing it with learned potentials"}, "values": {"band_gap_eV": 2.75, "gap_type": "indirect, but nearly direct", "valence_top_at": "near k = (0.25, 0, 0.39)", "conduction_bottom_at": "zone-boundary point k = (0.5, 0.5, 0)", "least_direct_gap_eV": 2.78, "least_direct_gap_at": "near k = (0.25, 0, 0.39)", "band_gap_with_spin_orbit_eV": null}, "ground_state": {"method": "r²SCAN+rVV10", "program": "dft", "energy_above_hull_meV_per_atom": 20, "band_gap_eV": 1.04, "band_gap_with_spin_orbit_eV": 0.75, "magnetic_order": "ferromagnetic", "kind_of_order_is_decided_in_this_method": false}, "notes_on_the_results": {"notes": ["Both edges belong to the majority spin.", "The remaining notes are on the crystal's structure and ground state.", "The magnetic order is undecided, since the lowest states are too close to rank with confidence.", "The magnetic order is in doubt, since the runs that ranked the orders may have filled the orbitals differently."]}, "run_times": {"this_property": ["HSE06 single point with band energies, 2 runs (16 atoms, 12 k-points, bands at 6 k-points, spin-polarised): 12 to 28 min each on 16 vCPUs (AMD EPYC).", "PBEsol+U single point, 2 runs (16 atoms, 9 k-points, spin-polarised): 16 to 40 s each on 4 vCPUs (Intel Xeon).", "PBEsol+U search for the lowest filling of the orbitals (16 atoms, 9 k-points, spin-polarised, light settings): 5.9 min on 4 vCPUs (Intel Xeon).", "Together these used 11 vCPU-hours."]}}